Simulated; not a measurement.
{"formula": "Ni3Sn2", "space_group": "Pnma", "property": "surface energy and work function", "of": {"face": "(1 0 0)", "termination": "Sn, with NiSn at 0.24 Å beneath it as cut"}, "method": {"name": "r²SCAN on a slab", "program": "dft", "known_error": "In our r²SCAN tests, work functions were 0.2 eV too low on average and up to 0.7 (37 faces of 16 crystals), and five elements' mean surface energies within 21% of measurement; compounds' are untested."}, "notes": ["The slab has no spin, so any moment that Ni would take up at the face is left out.", "The surface stress is rough: in our test on one face of a metal, it went from 0.8 to 1.9 N/m with the mesh and the thickness.", "The cut breaks 28.7 Ni–Sn (2.49 to 2.70 Å), 9.6 Ni–Ni (2.65 Å) and 4.8 Sn–Sn (3.14 Å) bonds per nm², for the two new faces together.", "The slab is bare and stoichiometric. A learned potential (PET-OMat) chose its cut and starting positions, from which r²SCAN relaxed it. A reconstruction may have been missed, and no other thickness was tried.", "The values leave out spin–orbit coupling."], "caution": "The crystal's structure or ground state is in some doubt; see the notes after the results.", "values": {"surface_energy_J_per_m2": 1.5, "work_function_eV": 4.59, "tensile_surface_stress_averaged_over_directions_N_per_m": 2.0, "outer_atoms_move_out_from_slab_middle_A": {"Sn": -0.01}}, "structure": {"cell": {"a": 7.094, "b": 5.159, "c": 8.115}, "sites": [["Ni", "4c", 0.0921, 0.25, 0.1277], ["Ni", "8d", 0.2356, 0.5042, 0.876], ["Sn", "4c", 0.4039, 0.25, 0.6407], ["Sn", "4c", 0.4393, 0.25, 0.0963]], "relaxed_in": "r²SCAN", "starting_structure": "a calculated one from the Materials Project", "slab": {"atoms": 40, "thickness_A": 14.2, "surface_cell": {"a": 5.16, "b": 8.12, "gamma": 90.0}}}, "ground_state": {"method": "r²SCAN", "program": "dft", "energy_above_hull_meV_per_atom": 0, "magnetic_order": "none"}, "notes_on_the_results": {"notes": ["The remaining notes are on the crystal's structure and ground state.", "Learned potentials relaxed some other structures of this formula and put them higher, and DFT didn't calculate them, so one may still be lower."]}, "run_times": {"this_property": ["The learned potential PET-OMat, first guess at the structure, which DFT may not use (20 atoms): 7 s on 4 vCPUs (Intel Xeon).", "The learned potential PET-OMat, screening and relaxations of candidate slabs, 3 runs (at most 112 atoms): from 91 s (1 face) to 3.5 min (14 faces) on 16 vCPUs, summing to 6.8 min.", "r²SCAN relaxation in a fixed cell, 5 runs (40 atoms, cell with vacuum): from 36 s (35 k-points, 5 steps) to 79 s (42 k-points, 4 steps) on 16 vCPUs (AMD EPYC), summing to 4.3 min.", "r²SCAN single point, 8 runs: from 37 s (20 atoms, 704 k-points) to 2.0 min (40 atoms, 88 k-points, cell with vacuum) on 16 vCPUs (AMD EPYC), summing to 9.0 min.", "Together these used 5.4 vCPU-hours.", "These runs were for 5 cuts of its faces together."]}}